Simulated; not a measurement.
{"formula": "KCN5O3", "space_group": "P2/c", "property": "orbital make-up of the electronic states", "method": {"name": "r²SCAN, with Löwdin's projections of the states", "program": "our DFT code", "known_error": "In our tests on 61 crystals, our DFT code and VASP agreed within 0.05 eV on a centre and 1 point on a share nine times in ten, but another choice of orbitals often changes a share by 10 to 60% of itself, and typically moves a centre by 0.1 eV, or by 0.3 for an early metal's d and 0.7 for a metal's p."}, "notes": ["Our DFT code projects the states on free atoms' orbitals, made orthogonal by Löwdin's method, and our own script averages over energy, so counts and shares are approximate.", "A shell's centre is the mean energy of the middle 80% of its filled states, over all its element's atoms, and its marks are the means around their 10% and 90% points. Its count includes its share of the bonds, so a formally empty shell has one too.", "Energies are from the valence-band top, and states are counted down to −12 eV, or −17 for K 3p. A shell may have gaps between its marks, so its centre is a mean and needn't be a level. Weight in a distant band can pull a mark far out, and the centre too.", "The shares of the highest filled and the lowest empty state are means over any states that are degenerate with them. Those within 0.3 eV can differ, since a flatter band nearby can outweigh that state.", "The rest of the states lies in shells that aren't named, such as most elements' outer s, or in no orbital, as between the atoms. Most metals' empty p shells aren't projected on, so their neighbours' counts and shares take in part of that weight.", "The remaining notes are on the crystal's structure and ground state.", "The gap in r²SCAN is typically 20 to 30% too narrow, by our tests."], "caution": "Some of these results are doubtful; see the notes after them.", "values": {"filled_shells": {"K 3p": {"electrons_per_atom": 6.0, "centre_eV": -12.12, "lower_mark_eV": -12.2, "upper_mark_eV": -12.0}, "C 2p": {"electrons_per_atom": 2.0, "centre_eV": -6.37, "lower_mark_eV": -11.3, "upper_mark_eV": -1.3}, "N 2p": {"electrons_per_atom": 2.8, "centre_eV": -5.54, "lower_mark_eV": -10.5, "upper_mark_eV": -1.8}, "O 2p": {"electrons_per_atom": 4.4, "centre_eV": -3.82, "lower_mark_eV": -8.6, "upper_mark_eV": -1.2}}, "shares_within_0.3_eV_of_the_valence_band_top_percent": {"O 2p": 49, "N 2p": 39, "C 2p": 11, "the rest": 1}, "shares_within_0.3_eV_of_the_conduction_band_bottom_percent": {"N 2p": 49, "O 2p": 47, "C 2p": 1, "the rest": 3}, "shares_of_the_highest_filled_state_percent": {"O 2p": 48, "N 2p": 40, "C 2p": 11, "the rest": 1}, "shares_of_the_lowest_empty_state_percent": {"N 2p": 49, "O 2p": 46, "C 2p": 1, "the rest": 3}}, "structure": {"cell": {"a": 10.913, "b": 5.266, "c": 9.219, "beta": 95.5}, "sites": [["K", "2e", 0, 0.0393, 0.25], ["K", "2f", 0.5, 0.3852, 0.25], ["C", "4g", 0.253, 0.3145, 0.4829], ["N", "4g", 0.1777, 0.1403, 0.5307], ["N", "4g", 0.2102, 0.4725, 0.8976], ["N", "4g", 0.2594, 0.0144, 0.1013], ["N", "4g", 0.3718, 0.2724, 0.5189], ["N", "4g", 0.377, 0.0607, 0.5958], ["O", "4g", 0.0984, 0.4473, 0.87], ["O", "4g", 0.2312, 0.2113, 0.1676], ["O", "4g", 0.2876, 0.3276, 0.8552]], "relaxed_in": "r²SCAN", "starting_structure": "a calculated one from the Materials Cloud three-dimensional crystals database, as copied in the data set Massive Atomic Diversity"}, "ground_state": {"method": "r²SCAN", "program": "our DFT code", "energy_above_hull_meV_per_atom": 656, "magnetic_order": "none"}, "notes_on_the_results": {"notes": ["What a shell has below the lowest energy that is counted, as in the 2s bands of N, O and F, is left out, so its count can be short. That limit may run through a band here, so the marks and centres of C 2p and N 2p may depend on it.", "The highest energy at which K 3p holds most of the states is −12.01 eV, and the next band begins 0.65 eV above that."]}, "run_times": {"this_property": ["Our DFT code, r²SCAN single point with density of states (40 atoms, 45 k-points, 330-point k-mesh for the density of states): 73 s on 16 vCPUs (Intel Xeon)."]}}